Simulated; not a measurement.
{"formula": "ScCu2Zn4", "space_group": "I4/mmm", "property": "orbital make-up of the electronic states", "method": {"name": "r²SCAN, with Löwdin's projections of the states", "program": "our DFT code", "known_error": "In our tests on 61 crystals, our DFT code and VASP agreed within 0.05 eV on a centre and 1 point on a share nine times in ten, but another choice of orbitals often changes a share by 10 to 60% of itself, and typically moves a centre by 0.1 eV, or by 0.3 for an early metal's d and 0.7 for a metal's p."}, "notes": ["Our DFT code projects the states on free atoms' orbitals, made orthogonal by Löwdin's method, and our own script averages over energy, so counts and shares are approximate.", "A shell's centre is the mean energy of the middle 80% of its filled states, over all its element's atoms, and its marks are the means around their 10% and 90% points. Its count includes its share of the bonds, so a formally empty shell has one too.", "In our tests against measurement (in arXiv:1505.05245 and arXiv:2007.11150), r²SCAN put the d states of Zn and Cd 1.6 to 3.2 eV too high.", "Energies are from the Fermi level, and states are counted down to −12 eV, or −17 for Sc 3d and Zn 3d. A shell may have gaps between its marks, so its centre is a mean and needn't be a level. Weight in a distant band can pull a mark far out, and the centre too.", "Densities of states are of both spins, and are converged to about 5%, except beside narrow peaks and in dips. Those at the Fermi level are averaged over about 0.1 eV, so beside a steep edge they take in its tail.", "The d shell of Sc is wide enough to take in part of the neighbours' states, so its weight in the filled states and at the Fermi level can be too high."], "caution": "Some of these results are doubtful; see the notes after them.", "values": {"filled_shells": {"Sc 3d": {"electrons_per_atom": 2.3, "centre_eV": -2.06, "lower_mark_eV": -6.3, "upper_mark_eV": -0.3}, "Cu 3d": {"electrons_per_atom": 9.8, "centre_eV": -3.25, "lower_mark_eV": -4.3, "upper_mark_eV": -2.3}, "Zn 3d": {"electrons_per_atom": 10.0, "centre_eV": -7.72, "lower_mark_eV": -8.2, "upper_mark_eV": -7.1}}, "states_at_the_fermi_level_per_eV_per_atom": 0.32, "mean_states_per_eV_per_atom_in_ranges_from_the_fermi_level": {"−1.5 to 0 eV": 0.4, "−0.3 to 0 eV": 0.3, "0 to 0.3 eV": 0.34, "0 to 1.5 eV": 0.44}, "shares_at_the_fermi_level_percent": {"Sc 3d": 38, "Cu 3d": 8, "Zn 3d": 1, "the rest": 53}, "states_at_the_fermi_level_per_eV_per_atom_of_its_element": {"Sc 3d": 0.84, "Cu 3d": 0.09, "Zn 3d": 0.008}}, "structure": {"cell": {"a": 6.366, "c": 4.909}, "sites": [["Sc", "2a", 0, 0, 0], ["Cu", "4d", 0, 0.5, 0.25], ["Zn", "8h", 0.305, 0.305, 0]], "relaxed_in": "r²SCAN", "starting_structure": "a calculated one from the Alexandria database"}, "ground_state": {"method": "r²SCAN", "program": "our DFT code", "energy_above_hull_meV_per_atom": 17, "magnetic_order": "none"}, "notes_on_the_results": {"notes": ["Within 1.5 eV of the Fermi level the density of states, per eV and atom and averaged over about 0.1 eV, is highest (0.66) at +1.00 eV. It stays above half of that from +0.03 to +1.43 eV. Within 1.5 eV of the Fermi level it is lowest (0.29) at −0.30 eV.", "The rest of the states lies in shells that aren't named, such as most elements' outer s, or in no orbital, as between the atoms. At the Fermi level it is so large that the named shells are a poor description. Most metals' empty p shells aren't projected on, so their neighbours' counts and shares take in part of that weight."]}, "run_times": {"this_property": ["Our DFT code, r²SCAN single point with density of states (7 atoms, 9×9×9 k-mesh, 17×17×17 k-mesh for the density of states): 15 s on 16 vCPUs (AMD EPYC)."]}}